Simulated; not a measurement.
{"formula": "CsGaAsH", "space_group": "P3m1", "property": "refractive index and optical absorption", "method": {"name": "r²SCAN+rVV10 by independent particles, moved to HSE06's gap, without excitons, local fields, phonons or spin–orbit coupling", "program": "dft", "known_error": "In our tests on 54 crystals with direct gaps over 1.2 eV, it missed the refractive index measured below the gap by 3% on average, while Abbe numbers were about a quarter too high, and absorption near the edge was often only half the measured."}, "notes": ["The onsets share the error of HSE06's gap. In our tests on 150 semiconductors to which it gave 1 to 4 eV, HSE06 missed the measured gap by 0.3 eV on average, and was up to about 1 eV too narrow in ionic ones.", "The remaining notes are on the crystal's structure and ground state.", "The gap in r²SCAN+rVV10 is typically 20 to 30% too narrow, by our tests."], "caution": "Some of these results are doubtful; see the notes after them.", "structure": {"cell": {"a": 4.12, "c": 6.543}, "sites": [["Cs", "1a", 0, 0, 0], ["Ga", "1b", "1/3", "2/3", 0.4609], ["As", "1c", "2/3", "1/3", 0.5793], ["H", "1b", "1/3", "2/3", 0.2141]], "relaxed_in": "r²SCAN+rVV10", "starting_structure": "a calculated one from the Alexandria database"}, "values": {"refractive_index_at_long_wavelengths": 2.64, "electronic_permittivity": 6.99, "refractive_index_at_589_nm": 3.12, "refractive_index_at_589_nm_by_polarisation": {"across c": 3.38, "along c": 2.55}, "birefringence_at_long_wavelengths": 0.431, "birefringence_at_589_nm": 0.829, "abbe_number": null, "onset_of_direct_absorption_at_1_per_μm_eV": 1.75, "onset_above_band_gap_eV": 0.01, "onset_of_direct_absorption_at_10_per_μm_eV": 2.14, "direct_absorption_at_589_nm_per_μm": 8.5, "efficiency_of_an_ideal_solar_cell_0.5_μm_thick_by_direct_absorption_percent": 27.7}, "ground_state": {"method": "r²SCAN+rVV10", "program": "dft", "energy_above_hull_meV_per_atom": 0, "magnetic_order": "none"}, "notes_on_the_results": {"notes": ["Every transition is moved up by 0.38 eV, which makes the least direct gap 1.74 eV, as in HSE06. That is also its band gap.", "The transition across r²SCAN+rVV10's least direct gap, at A, is allowed: its Kane energy 2|p|²/m is 12.14 eV, as a mean over polarisations (17 across c and 2.0 along c). That is summed over the 3 transitions within about 0.03 eV of the lowest.", "Some polarisation reaches 1 per μm at 1.74 eV, and at 2.08 eV all of them do, a spread of 0.34 eV. By axis, it is first reached at 1.74 eV across c and 2.08 eV along c.", "Up to 9 eV, the mean ε₂, smoothed by 0.1 eV, has peaks of 2.9 at 2.3 eV, 13 at 4.1 eV, 6.2 at 6.3 eV and 6.2 at 7.1 eV.", "Light of 589 nm lies above the direct gap, so the index there is the real part of a complex one, which we haven't tested and which can change fast with the wavelength. The mean index doesn't rise from 656 nm to 486, where it is 3.10 and 2.88, so it has no Abbe number.", "Sunlight (AM1.5G) offers 21.5 mA/cm² above the band gap of 1.74 eV, of which a film 500 nm thick on a mirror, with no reflection at its front, absorbs 20.9. With only the radiative loss of a perfect absorber with that gap, a film's efficiency would be 27.7%.", "Spin–orbit coupling, which is left out, narrows the band gap by 0.10 eV, and may move the onsets by as much."]}, "run_times": {"this_property": ["HSE06 single point with band energies (4 atoms, 196 k-points, bands at 4 k-points): 9 s on 16 vCPUs (AMD EPYC).", "r²SCAN+rVV10 single point with independent-particle optics (4 atoms, 240 k-points, 38 bands, k·p interpolation between the k-points): 11 s on 4 vCPUs (AMD EPYC).", "r²SCAN+rVV10 single point with independent-particle optics (4 atoms, 240 k-points, 1 k-point for the optics, 7 empty bands): 7 s on 4 vCPUs (AMD EPYC).", "Together these used 3.6 vCPU-minutes."]}}